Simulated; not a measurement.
{"formula": "YCuSi", "space_group": "P6_3/mmc", "property": "Bader charges", "method": {"name": "r²SCAN, with Bader's analysis of the density", "program": "our DFT code", "known_error": "In our tests on over 100 crystals, our DFT code's and VASP's mean charges of an element differed by 0.01 e in the median, and by about 0.3 e at most, in perchlorates, where our DFT code's match a calculation with all the electrons."}, "notes": ["A Bader charge is not an oxidation state: in a salt it's usually smaller, and in an alloy it also counts how the atoms share the space.", "Our own script averages the atoms' charges, and gives any maximum of the density on a bond between two like atoms of a non-metal or metalloid to those atoms.", "Electrons between the atoms, as in an electride, count as an atom's unless the density has a maximum there."], "values": {"mean_charges_e": {"Y": 1.75, "Cu": -0.65, "Si": -1.09}, "mean_basin_volumes_Å3": {"Y": 15.3, "Cu": 17.3, "Si": 23.2}}, "structure": {"cell": {"a": 4.098, "c": 7.679}, "sites": [["Y", "2a", 0, 0, 0], ["Cu", "2c", "1/3", "2/3", 0.25], ["Si", "2d", "1/3", "2/3", 0.75]], "relaxed_in": "r²SCAN", "starting_structure": "a measured one from the Crystallography Open Database"}, "ground_state": {"method": "r²SCAN", "program": "our DFT code", "energy_above_hull_meV_per_atom": 0, "magnetic_order": "none"}, "notes_on_the_results": {"notes": ["The remaining notes are on the crystal's structure and ground state.", "An estimate puts this formula's other structure higher. It rests on a stored DFT result in ABINIT's r²SCAN, shifted by a fit to the scale of our DFT code's r²SCAN. Only the shift depends on a structure that a learned potential relaxed."]}, "run_times": {"this_property": ["Our DFT code, r²SCAN single point with Bader charges (6 atoms, 1,008 k-points): 12 s on 4 vCPUs (Intel Xeon)."]}}